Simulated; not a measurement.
{"formula": "K2PtS2", "space_group": "Immm", "property": "electric field gradients and quadrupole couplings", "method": {"name": "r²SCAN", "program": "our DFT code", "known_error": "In our tests on 74 crystals, 83 quadrupole couplings of various elements lay typically 10% from the measured ones, and within 25% four times in five, though small ones can be far off."}, "notes": ["The gradients are for atoms at rest. Vzz is the tensor's principal value of largest size. A coupling is the size of eQVzz/h, for the isotope's tabulated quadrupole moment Q (Stone, IAEA, INDC(NDS)-0833, 2021).", "Spin–orbit coupling is left out, which can move the gradients at and beside Pt. In our tests it moved some heavy elements' by next to nothing, and Bi's in Bi₂Se₃ by over half.", "The remaining notes are on the crystal's structure and ground state.", "The gap in r²SCAN is typically 20 to 30% too narrow, by our tests."], "caution": "Some of these results are doubtful; see the notes after them.", "values": {"sites": {"K": {"Vzz_1e21_V_per_m2": 1.25, "asymmetry": 0.79, "Vzz_axis": "along a (towards a neighbouring K)", "isotope": "39K", "quadrupole_coupling_size_MHz": 1.82, "highest_NQR_line_MHz": 1.0}, "Pt": {"Vzz_1e21_V_per_m2": null}, "S": {"Vzz_1e21_V_per_m2": -10.5, "asymmetry": 0.6, "isotope": "33S", "quadrupole_coupling_size_MHz": 17.6, "highest_NQR_line_MHz": 9.33}}}, "structure": {"cell": {"a": 3.617, "b": 7.106, "c": 9.402}, "sites": [["K", "4i", 0, 0, 0.3069], ["Pt", "2b", 0, 0.5, 0.5], ["S", "4g", 0, 0.2163, 0]], "relaxed_in": "r²SCAN", "starting_structure": "a measured one from the Crystallography Open Database"}, "ground_state": {"method": "r²SCAN", "program": "our DFT code", "energy_above_hull_meV_per_atom": 0, "magnetic_order": "none"}, "notes_on_the_results": {"notes": ["In 10²¹ V/m², Vzz comes out as +10.7 (asymmetry 0.97) at Pt. That isn't given as a value, since it's what is left of large parts that cancel, on which our codes have disagreed.", "Where the asymmetry is near 1, Vzz's sign and axis say little.", "The remaining notes are on the crystal's structure and ground state.", "An estimate puts this formula's other structure higher. It rests on a stored DFT result in VASP's r²SCAN+D3, shifted by a fit to the scale of our DFT code's r²SCAN. Only the shift depends on a structure that a learned potential relaxed."]}, "run_times": {"this_property": ["Our DFT code, r²SCAN single point with electric field gradients (5 atoms, 320 k-points): 6 s on 4 vCPUs (AMD EPYC)."]}}